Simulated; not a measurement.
{"formula": "BaPd2AgIn4", "space_group": "R-3m", "property": "electric field gradients and quadrupole couplings", "method": {"name": "r²SCAN", "program": "our DFT code", "known_error": "In our tests on 74 crystals, 83 quadrupole couplings of various elements lay typically 10% from the measured ones, and within 25% four times in five, though small ones can be far off."}, "notes": ["The gradients are for atoms at rest. Vzz is the tensor's principal value of largest size. A coupling is the size of eQVzz/h, for the isotope's tabulated quadrupole moment Q (Stone, IAEA, INDC(NDS)-0833, 2021). A site's number counts its element's sites in the structure's order.", "Spin–orbit coupling is left out, which can move the gradients at and beside In. In our tests it moved some heavy elements' by next to nothing, and Bi's in Bi₂Se₃ by over half.", "The gradient at Pd is what is left of large parts that cancel. In our repeats of gradients over 0.3 × 10²¹ V/m² that passed our other checks, our DFT code's and VASP's sizes differed by over a quarter at 3 of 36 sites of Pd and 12 of 55 of Pt."], "caution": "Some of these results are doubtful; see the notes after them.", "structure": {"cell": {"a": 4.638, "c": 31.096}, "sites": [["Ba", "3a", 0, 0, 0], ["Pd", "6c", 0, 0, 0.2247], ["Ag", "3b", 0, 0, 0.5], ["In", "6c", 0, 0, 0.1302], ["In", "6c", 0, 0, 0.4076]], "relaxed_in": "r²SCAN", "starting_structure": "a calculated one from the Alexandria database"}, "values": {"sites": {"Ba": {"Vzz_1e21_V_per_m2": 0.98, "asymmetry": 0.0, "isotope": "137Ba", "quadrupole_coupling_size_MHz": 5.59, "highest_NQR_line_MHz": 2.79}, "Pd": {"Vzz_1e21_V_per_m2": 1.13, "asymmetry": 0.0, "isotope": "105Pd", "quadrupole_coupling_size_MHz": 18.0, "highest_NQR_line_MHz": 5.39}, "Ag": {"Vzz_1e21_V_per_m2": -1.2, "asymmetry": 0.0}, "In1": {"Vzz_1e21_V_per_m2": 8.77, "asymmetry": 0.0, "Vzz_axis": "along c (towards a neighbouring Pd)", "isotope": "115In", "quadrupole_coupling_size_MHz": 164, "highest_NQR_line_MHz": 27.3}, "In2": {"Vzz_1e21_V_per_m2": -4.52, "asymmetry": 0.0, "Vzz_axis": "along c (towards a neighbouring Ag)", "isotope": "115In", "quadrupole_coupling_size_MHz": 84.3, "highest_NQR_line_MHz": 14.1}}}, "ground_state": {"method": "r²SCAN", "program": "our DFT code", "energy_above_hull_meV_per_atom": 79, "magnetic_order": "none"}, "notes_on_the_results": {"notes": ["By Löwdin's projections, In1's p orbital along the axis of Vzz holds 0.65 electrons, and the two across it 0.77 each on average; In2's p orbital along the axis of Vzz holds 0.79 electrons, and the two across it 0.67 each on average. These counts move charge from anions to cations, so they compare only between sites with like neighbours, and to about 0.03 electron. In our tests an imbalance of under 0.2 electron followed the gradient poorly.", "At Ba, Pd and Ag, a coarser mesh of k-points may change the gradient by up to a quarter, or by 0.04 × 10²¹ V/m² where it is small."]}, "run_times": {"this_property": ["Our DFT code, r²SCAN single point with electric field gradients (8 atoms, 2,700 k-points): 26 s on 16 vCPUs (Intel Xeon).", "Our DFT code, r²SCAN single point with electric field gradients (8 atoms, 968 k-points): 52 s on 4 vCPUs (Intel Xeon).", "Our DFT code, r²SCAN single point (8 atoms, 578 k-points): 54 s on 4 vCPUs (Intel Xeon).", "Together these used 14 vCPU-minutes."]}}